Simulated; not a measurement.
{"formula": "Hf2N2S", "space_group": "P-3m1", "property": "phonon spectrum", "method": {"name": "harmonic phonons by finite displacements in r²SCAN", "program": "The DFT code for the forces and phonopy 4.13 for the interpolation, with our own scripts for the force constants and sums", "known_error": "In our tests of r²SCAN on insulators without moments, the highest optical frequency at Γ, without any longitudinal shift, was typically 1.3% from the measured one (91 crystals) and the entropy at 298 K 1.2% (62), with nine in ten within about 6 and 4%, but one soft polar mode was 30% too low."}, "notes": ["The force constants are from frozen waves at 8 distinct wavevectors, on a superlattice that is at least 12 Å across.", "The LO–TO splitting is from Born charges and ε∞ found by perturbation theory with r²SCAN.", "The optical frequencies at Γ are without the shift of the longitudinal modes.", "The sums over the modes are given whether or not the crystal survives to each temperature, and leave out anharmonicity and thermal expansion.", "An instability between the calculated wavevectors could be missed, as could a weak one to a uniform strain.", "The Debye temperature is that of a Debye spectrum with the same mean frequency, and can lie far from the usual one, which rests on the sound waves.", "The dispersion's lines are in the reciprocal axes of the conventional cell, and run from Γ up to the wave that doubles the primitive cell. A point with * is interpolated, which is least sure for the lowest branches, and can make a real mode imaginary. At ζ = 0 the longitudinal modes have their shift for that direction.", "The values leave out spin–orbit coupling.", "The remaining notes are on the crystal's structure and ground state.", "A real form can lie above another if it is made at high pressure or temperature. DFT can also misrank two forms, as r²SCAN puts rutile above anatase, and hcp Co above bcc.", "The gap in r²SCAN is typically 20 to 30% too narrow, by our tests."], "caution": "The crystal's structure or ground state is in some doubt; see the notes after the results.", "structure": {"cell": {"a": 3.579, "c": 6.418}, "sites": [["Hf", "2d", "1/3", "2/3", 0.2966], ["N", "2d", "1/3", "2/3", 0.6342], ["S", "1a", 0, 0, 0]], "relaxed_in": "r²SCAN", "starting_structure": "a calculated one from the Materials Project"}, "values": {"has_imaginary_modes": false, "highest_frequency_cm-1": 728, "optical_frequencies_at_gamma_cm-1": [121, 121, 168, 168, 202, 226, 524, 524, 548, 603, 620, 620], "highest_longitudinal_frequency_at_gamma_cm-1": 696, "frequencies_at_zone_boundary_cm-1": {"A": [58, 58, 108, 110, 110, 165, 168, 168, 341, 533, 533, 604, 615, 615, 649], "L": [94, 103, 132, 147, 195, 207, 236, 240, 255, 448, 461, 507, 617, 690, 717], "M": [102, 125, 126, 143, 197, 201, 223, 248, 263, 447, 467, 495, 617, 676, 728]}, "dispersion_cm-1": {"(ζ, 0, 0)": {"ζ = 0": [0, 0, 0, 121, 121, 168, 202, 209, 226, 524, 548, 603, 620, 620, 696], "ζ = 1/8*": [37, 41, 74, 124, 138, 174, 195, 219, 230, 516, 519, 589, 618, 643, 701], "ζ = 1/4": [69, 78, 129, 132, 171, 185, 187, 236, 243, 482, 487, 558, 618, 669, 710], "ζ = 3/8*": [93, 106, 138, 140, 191, 197, 206, 246, 258, 457, 464, 520, 619, 677, 722], "ζ = 1/2": [102, 125, 126, 143, 197, 201, 223, 248, 263, 447, 467, 495, 617, 676, 728]}, "(ζ, ζ, 0)": {"ζ = 0": [0, 0, 0, 121, 121, 168, 202, 209, 226, 524, 548, 603, 620, 620, 696], "ζ = 1/6*": [77, 88, 132, 147, 176, 186, 196, 240, 243, 472, 484, 543, 617, 684, 703], "ζ = 1/4": [103, 108, 127, 172, 201, 206, 217, 246, 248, 443, 457, 499, 628, 700, 703], "ζ = 1/3*": [112, 117, 117, 189, 209, 209, 235, 235, 247, 422, 468, 468, 635, 704, 704], "ζ = 1/2": [102, 125, 126, 143, 197, 201, 223, 248, 263, 447, 467, 495, 617, 676, 728]}, "(0, 0, ζ)": {"ζ = 0": [0, 0, 0, 121, 121, 168, 168, 202, 339, 524, 524, 603, 620, 620, 647], "ζ = 1/8*": [20, 20, 35, 120, 120, 168, 168, 198, 340, 526, 526, 603, 619, 619, 648], "ζ = 1/4*": [39, 39, 67, 117, 117, 168, 168, 188, 340, 529, 529, 603, 617, 617, 648], "ζ = 3/8*": [52, 52, 95, 113, 113, 168, 168, 174, 340, 532, 532, 603, 616, 616, 648], "ζ = 1/2": [58, 58, 108, 110, 110, 165, 168, 168, 341, 533, 533, 604, 615, 615, 649]}}, "density_of_states": {"bin_width_cm-1": 40, "percent_of_modes": [0, 3, 11, 12, 12, 12, 9, 0, 0, 0, 1, 9, 6, 3, 1, 7, 2, 10, 1]}, "mean_frequency_cm-1": 333, "mean_frequency_by_element_cm-1": {"Hf": 152, "N": 565, "S": 232}, "debye_temperature_of_the_mean_frequency_K": 640, "widest_gap_cm-1": 79, "branch_groups": [{"branches": 9, "range_cm-1": [0, 341], "kinetic_energy_percent": {"Hf": 65, "S": 32}}, {"branches": 6, "range_cm-1": [420, 728], "kinetic_energy_percent": {"N": 96}}], "zero_point_energy_meV_per_atom": 62.0, "vibrational_free_energy_meV_per_atom": {"50 K": 62, "100 K": 60, "200 K": 49, "298 K": 30, "600 K": -65, "1000 K": -247}, "vibrational_entropy_J_per_K_mol_atoms": {"50 K": 1.6, "100 K": 6.1, "200 K": 15.0, "298 K": 22.1, "600 K": 37.2, "1000 K": 49.4}, "isochoric_heat_capacity_J_per_K_mol_atoms": {"50 K": 3.8, "100 K": 9.6, "200 K": 16.0, "298 K": 19.5, "600 K": 23.2, "1000 K": 24.3}, "isochoric_specific_heat_at_298_K_J_per_g_K": 0.234, "mean_on_site_force_constant_N_per_m": {"Hf": 307, "N": 276, "S": 109}, "rms_displacement_along_one_axis_at_298_K_Å": {"Hf": 0.056, "N": 0.066, "S": 0.075}, "rms_displacement_along_one_axis_at_0_K_Å": {"Hf": 0.027, "N": 0.049, "S": 0.049}, "rms_displacement_by_axis_at_298_K_Å": {"Hf": {"c": 0.058, "perpendicular to c": 0.056}, "N": {"c": 0.064, "perpendicular to c": 0.066}, "S": {"c": 0.069, "perpendicular to c": 0.078}}}, "ground_state": {"method": "r²SCAN", "program": "dft", "energy_above_hull_meV_per_atom": 15, "magnetic_order": "none"}, "notes_on_the_results": {"notes": ["The zone's boundary is listed only where a wave doubles the cell. The softest mode there has 94% of its kinetic energy on Hf, and moves the atoms mostly perpendicular to c. Hf moves furthest.", "The remaining notes are on the crystal's structure and ground state.", "The crystal lies 15 meV per atom above another structure of this formula, one built by analogy with a form of Zr₂N₂S, in space group P6_3/mmc."]}, "run_times": {"this_property": ["r²SCAN single point, 7 runs (5 atoms, 576 k-points): 9 to 34 s each on 4 vCPUs (AMD EPYC), summing to 3.4 min.", "r²SCAN single point, 34 runs: from 13 s to 40 s (both of those: 10 atoms, 288 k-points) on 16 vCPUs, summing to 15 min.", "r²SCAN DFPT permittivity and Born charges with their ground state (5 atoms, 243 k-points, further k-points of its own for the field's response): 20 s on 4 vCPUs (AMD EPYC).", "phonopy, phonon spectrum and thermal properties from given force constants (5 atoms): 3 s on 4 vCPUs (Intel Xeon).", "phonopy, phonon density of states from given force constants (5 atoms): 2 s on 4 vCPUs (Intel Xeon).", "phonopy, phonon dispersion from given force constants (5 atoms): 2 s on 4 vCPUs (Intel Xeon).", "Together these used 4.2 vCPU-hours."]}}